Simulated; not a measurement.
{"material": "La₂Ni₃ on H-terminated diamond(111)", "family": "contacts to diamond", "design": {"semiconductor": "diamond", "face": "(111)", "contact": "La2Ni3", "termination": "H"}, "name": "La₂Ni₃ on H-terminated diamond(111)", "semiconductor": "diamond", "semiconductor_face": "(111)", "contact": "La2Ni3", "contact_structure": "relaxed from COD 1540869", "contact_space_group": "Cmce", "spin": "none, so any magnetic order is left out", "terminating_element": "H", "segregated_element": null, "method": "Periodic cells of alternating semiconductor and contact, each with two interfaces and its own orientation of the contact, which takes the strain. The learned potential PET-MAD chose each cell's endings and arrangement. Our DFT code then relaxed all but the semiconductor's middle in r²SCAN (PAW, 480 eV). A barrier joins r²SCAN's Fermi level to the bulk's HSE06 band edges through the electrostatic potential in that middle, with spin–orbit coupling in the valence edge. It and the interface energy are means of the cell's two interfaces. The interface energy is against the bulk semiconductor and the strained contact, whose strain energy is the learned potential's, at the chemical potentials given, which are in the middle of any range that is left free, and against the pure element for any added atoms. That with no reservoir has each cell at the potentials that favour it least, of those that the two crystals allow. A relaxation has settled once its forces are under 0.12 eV/Å and the next step promises under 0.03 eV, or once they are under 0.35 eV/Å and two steps have gained under 0.03 eV.", "check_against_measurements": {"summary": "This method failed its comparison with measurements on such contacts. Against published hole barriers of 38 contacts on bare or terminated diamond, it was 0.62 eV off (root mean square), and 0.31 eV too high on average. The difference between two contacts or terminations was 0.66 eV off, which ties with the 0.67 eV of predicting none. Compounds and interface energies are unchecked. That comparison came before terminated faces were made to keep their order, and a rerun of most of those cases was no better. The calculated gap is 5.30 eV, against a measured 5.47 (as quoted by Baumann and Nemanich, Journal of Applied Physics 83, 2072, 1998). So these values are this method's, and aren't known to be a real contact's.", "properties": {}}, "notes": ["the interface energy includes the added atoms' binding, against their own gas or crystal, so it can be negative", "every interface is clean and at 0 K; the search lets the outer 3 to 4 Å of each crystal mix, which for a reactive metal can take up most or all of the contact, as that may be only 11 Å thick", "the search is short and can miss the lowest arrangement, and the barriers have no image lowering or band bending", "the k-mesh is shifted to leave out the zone's centre, so states at a band's very edge aren't sampled; a negative barrier means that the Fermi level lies in the band, and its size is rough", "VASP supplied the band edges' small steps from the k-mesh to the true extrema, and the spin–orbit shift", "each face has one terminating atom for each of its outer atoms, and the search favoured arrangements that keep that layer on it under the contact"], "electron_barrier_eV": 3.31, "hole_barrier_eV": 1.99, "hse06_band_gap_eV": 5.3, "interface_energy_J_per_m2": -0.19, "interface_energy_with_no_reservoir_J_per_m2": -0.11, "values_are": "means over the cells", "cells_without_a_result": 0, "barrier_standard_error_eV": 0.1, "barrier_standard_error_is": "from the 0.14 eV by which such a contact's cells usually scatter", "chemical_potentials_against_the_elements_eV": {"C": 0.0, "La": -0.34, "Ni": -0.23}, "cells": [{"contact_face": "(021)", "contact_strains_percent": [1.5, -6.0], "area_angstrom2": 43.9, "formula": "C144H16La14Ni19", "electron_barrier_eV": 3.36, "hole_barrier_eV": 1.93, "interface_energy_J_per_m2": -0.2, "rough_electron_barriers_at_the_semiconductors_upper_and_lower_faces_from_the_field_in_its_middle_eV": [3.27, 3.46], "k_mesh": [6, 4, 1], "largest_force_eV_per_angstrom": 0.222, "relaxation_settled": true, "thickest_mixed_layer_angstrom": 0.0, "contact_atoms": 33, "contact_atoms_over_3.6_angstrom_from_the_semiconductors": 33, "structure_from_the_learned_potential": {"lattice_angstrom": [[-5.035, 0.0, 0.0], [2.518, -8.722, 0.0], [-3.15, 3.651, 37.371]], "species": ["Ni", "Ni", "Ni", "Ni", "Ni", "Ni", "La", "La", "La", "H", "H", "H", "H", "H", "H", "H", "H", "C", "C", "C", "C", "C", "C", "C", "C", "C", "C", "C", "C", "C", "C", "C", "C", "C", "C", "C", "C", "C", "C", "C", "C", "C", "C", "C", "C", "C", "C", "C", "C", "C", "C", "C", "C", "C", "C", "C", "C", "C", "C", "C", "C", "C", "C", "C", "C", "C", "C", "C", "C", "C", "C", "C", "C", "C", "C", "C", "C", "C", "C", "C", "C", "C", "C", "C", "C", "C", "C", "C", "C", "C", "C", "C", "C", "C", "C", "C", "C", "C", "C", "C", "C", "C", "C", "C", "C", "C", "C", "C", "C", "C", "C", "C", "C", "C", "C", "C", "C", "C", "C", "C", "C", "C", "C", "C", "C", "C", "C", "C", "C", "C", "C", "C", "C", "C", "C", "C", "C", "C", "C", "C", "C", "C", "C", "C", "C", "C", "C", "C", "C", "C", "C", "C", "C", "C", "C", "C", "C", "C", "C", "C", "C", "H", "H", "H", "H", "H", "H", "H", "H", "La", "La", "Ni", "La", "Ni", "Ni", "Ni", "Ni", "Ni", "La", "La", "Ni", "La", "La", "Ni", "Ni", "Ni", "Ni", "Ni", "La", "La", "Ni", "La", "La"], "cartesian_positions_angstrom": [[0.361, -2.414, -14.727], [-2.167, -2.414, -14.729], [-0.896, -4.54, -14.482], [-3.419, -0.288, -14.285], [0.384, -6.703, -14.166], [-2.181, -6.712, -14.162], [-3.387, -4.037, -12.928], [-0.869, -0.871, -12.797], [-0.88, -6.8, -12.071], [-2.513, -1.456, -9.552], [1.275, -7.985, -9.563], [0.024, -5.786, -9.55], [-3.771, -3.624, -9.543], [-2.521, -5.802, -9.556], [-1.271, -8.015, -9.546], [-1.26, -3.622, -9.546], [0.0, -1.439, -9.544], [-2.518, -1.441, -8.446], [0.004, -5.806, -8.439], [1.264, -7.986, -8.452], [-3.775, -3.627, -8.436], [-2.514, -5.804, -8.446], [-1.258, -3.625, -8.441], [-1.258, -7.988, -8.436], [-0.002, -1.44, -8.437], [0.005, -7.262, -7.972], [-2.516, -7.257, -7.97], [-2.516, -2.895, -7.966], [-1.261, -0.715, -7.961], [-1.255, -5.08, -7.963], [1.264, -5.081, -7.961], [0.002, -2.895, -7.967], [-3.776, -0.718, -7.96], [-2.517, -2.904, -6.418], [-1.258, -0.718, -6.414], [-2.516, -7.266, -6.419], [0.001, -2.898, -6.42], [-1.254, -5.079, -6.416], [0.003, -7.264, -6.422], [1.263, -5.081, -6.415], [-3.775, -0.718, -6.414], [-1.256, -6.536, -5.909], [-2.516, 0.008, -5.898], [1.262, -6.537, -5.908], [0.006, -4.352, -5.906], [-2.513, -4.356, -5.905], [-3.774, -2.172, -5.909], [-2.516, -8.717, -5.9], [-1.26, -2.173, -5.906], [0.0, -8.718, -4.359], [-1.258, -6.536, -4.367], [-2.513, -4.356, -4.366], [1.257, -6.536, -4.367], [0.004, -4.352, -4.366], [2.518, -8.719, -4.361], [-3.777, -2.18, -4.369], [-1.259, -2.179, -4.366], [-0.0, -1.453, -3.854], [1.259, -7.989, -3.854], [-0.001, -5.806, -3.856], [-2.518, -1.452, -3.857], [-1.258, -7.99, -3.855], [-2.518, -5.81, -3.856], [-3.772, -3.631, -3.852], [-1.255, -3.629, -3.852], [0.0, -1.454, -2.313], [1.259, -7.995, -2.313], [0.0, -5.814, -2.313], [-2.518, -1.454, -2.313], [-1.259, -7.995, -2.313], [-2.518, -5.814, -2.313], [-3.777, -3.634, -2.313], [-1.259, -3.634, -2.313], [-3.777, -0.727, -1.799], [-2.518, -7.268, -1.799], [1.259, -5.088, -1.799], [-1.259, -0.727, -1.799], [0.0, -7.268, -1.799], [-1.259, -5.088, -1.799], [-2.518, -2.907, -1.799], [0.0, -2.907, -1.799], [-3.777, -0.727, -0.257], [-2.518, -7.268, -0.257], [1.259, -5.088, -0.257], [-1.259, -0.727, -0.257], [0.0, -7.268, -0.257], [-1.259, -5.088, -0.257], [-2.518, -2.907, -0.257], [0.0, -2.907, -0.257], [-2.518, 0.0, 0.257], [-1.259, -6.541, 0.257], [-2.518, -4.361, 0.257], [0.0, 0.0, 0.257], [1.259, -6.541, 0.257], [0.0, -4.361, 0.257], [-1.259, -2.18, 0.257], [-3.777, -2.18, 0.257], [-2.518, 0.0, 1.799], [-1.259, -6.541, 1.799], [-2.518, -4.361, 1.799], [0.0, 0.0, 1.799], [1.259, -6.541, 1.799], [0.0, -4.361, 1.799], [-1.259, -2.18, 1.799], [-3.777, -2.18, 1.799], [1.259, -7.995, 2.313], [0.0, -5.814, 2.313], [-1.259, -3.634, 2.313], [-1.259, -7.995, 2.313], [-2.518, -5.814, 2.313], [-3.777, -3.634, 2.313], [0.0, -1.454, 2.313], [-2.518, -1.454, 2.313], [1.264, -7.994, 3.854], [-0.002, -5.818, 3.853], [-1.257, -3.633, 3.857], [-1.258, -7.996, 3.854], [-2.516, -5.818, 3.856], [-3.777, -3.635, 3.853], [-0.001, -1.459, 3.855], [-2.522, -1.457, 3.851], [1.257, -5.091, 4.364], [-1.258, -5.086, 4.361], [-1.261, -0.729, 4.369], [-2.519, -2.909, 4.368], [-3.778, -0.727, 4.367], [-2.514, -7.271, 4.369], [0.002, -2.911, 4.371], [0.002, -7.273, 4.368], [1.261, -5.09, 5.904], [-1.26, -5.095, 5.902], [-1.26, -0.726, 5.909], [-2.519, -7.269, 5.907], [-3.774, -0.728, 5.907], [-2.52, -2.907, 5.908], [0.0, -2.905, 5.911], [0.003, -7.266, 5.906], [-2.518, -4.36, 6.418], [-5.035, -0.0, 6.423], [-1.263, -2.181, 6.417], [-1.259, -6.548, 6.419], [-3.775, -2.182, 6.424], [0.002, -8.72, 6.425], [0.0, -4.364, 6.418], [1.261, -6.539, 6.416], [-2.517, -8.721, 7.97], [-2.518, -4.365, 7.967], [-1.26, -2.181, 7.962], [-3.779, -2.181, 7.968], [-1.258, -6.542, 7.965], [0.002, -8.724, 7.971], [0.002, -4.359, 7.965], [1.262, -6.546, 7.964], [-0.002, -1.453, 8.444], [-2.519, -1.455, 8.442], [-2.517, -5.818, 8.45], [0.003, -5.816, 8.438], [-3.774, -3.633, 8.448], [1.258, -7.997, 8.453], [-1.256, -7.995, 8.447], [-1.26, -3.634, 8.444], [-0.001, -1.46, 9.553], [-2.511, -1.452, 9.548], [-2.525, -5.809, 9.555], [-3.762, -3.64, 9.554], [0.018, -5.813, 9.547], [1.263, -7.981, 9.56], [-1.261, -7.999, 9.556], [-1.258, -3.633, 9.548], [-0.897, -6.685, 12.422], [-0.866, -0.972, 12.533], [1.58, -6.923, 12.843], [-3.241, -3.952, 12.973], [-0.458, -3.758, 14.109], [-3.993, -1.459, 14.287], [-0.118, -8.179, 14.589], [-2.652, -8.055, 14.745], [0.888, -5.919, 14.874], [-1.584, -1.769, 15.778], [-1.607, -5.832, 16.035], [-4.032, -0.317, 16.617], [-4.121, -3.622, 16.972], [0.96, -7.643, 17.484], [-2.79, -1.379, 18.454], [-0.264, -1.373, 18.439], [-1.542, -3.42, 18.667], [-2.816, -5.458, 18.905], [-0.288, -5.47, 18.907], [-1.545, -7.909, 19.88], [-4.06, -3.215, 20.378], [0.974, -6.543, 20.739], [-1.54, -1.054, 21.224], [-1.545, -5.057, 21.477]]}, "structure_relaxed_in_r2scan": {"lattice_angstrom": [[-5.035, 0.0, 0.0], [2.518, -8.722, 0.0], [-3.075, 3.702, 38.03]], "species": ["Ni", "Ni", "Ni", "Ni", "Ni", "Ni", "La", "La", "La", "H", "H", "H", "H", "H", "H", "H", "H", "C", "C", "C", "C", "C", "C", "C", "C", "C", "C", "C", "C", "C", "C", "C", "C", "C", "C", "C", "C", "C", "C", "C", "C", "C", "C", "C", "C", "C", "C", "C", "C", "C", "C", "C", "C", "C", "C", "C", "C", "C", "C", "C", "C", "C", "C", "C", "C", "C", "C", "C", "C", "C", "C", "C", "C", "C", "C", "C", "C", "C", "C", "C", "C", "C", "C", "C", "C", "C", "C", "C", "C", "C", "C", "C", "C", "C", "C", "C", "C", "C", "C", "C", "C", "C", "C", "C", "C", "C", "C", "C", "C", "C", "C", "C", "C", "C", "C", "C", "C", "C", "C", "C", "C", "C", "C", "C", "C", "C", "C", "C", "C", "C", "C", "C", "C", "C", "C", "C", "C", "C", "C", "C", "C", "C", "C", "C", "C", "C", "C", "C", "C", "C", "C", "C", "C", "C", "C", "C", "C", "C", "C", "C", "C", "H", "H", "H", "H", "H", "H", "H", "H", "La", "La", "Ni", "La", "Ni", "Ni", "Ni", "Ni", "Ni", "La", "La", "Ni", "La", "La", "Ni", "Ni", "Ni", "Ni", "Ni", "La", "La", "Ni", "La", "La"], "cartesian_positions_angstrom": [[0.361, -2.394, -15.185], [-2.182, -2.392, -15.195], [-0.899, -4.495, -15.009], [-3.416, -0.284, -14.746], [0.381, -6.669, -14.659], [-2.118, -6.681, -14.682], [-3.372, -4.067, -13.402], [-0.847, -0.823, -13.247], [-0.876, -6.816, -12.546], [-2.524, -1.454, -9.551], [1.256, -7.99, -9.562], [0.002, -5.81, -9.557], [-3.776, -3.64, -9.553], [-2.524, -5.82, -9.562], [-1.266, -8.01, -9.559], [-1.261, -3.632, -9.555], [0.006, -1.451, -9.554], [-2.519, -1.454, -8.448], [-0.003, -5.817, -8.452], [1.255, -7.995, -8.458], [-3.774, -3.64, -8.45], [-2.519, -5.817, -8.458], [-1.258, -3.635, -8.452], [-1.261, -7.998, -8.454], [0.004, -1.454, -8.45], [-0.004, -7.271, -7.971], [-2.52, -7.27, -7.974], [-2.518, -2.909, -7.969], [-1.258, -0.727, -7.97], [-1.262, -5.091, -7.971], [1.258, -5.093, -7.969], [0.004, -2.908, -7.969], [-3.776, -0.726, -7.966], [-2.517, -2.906, -6.42], [-1.257, -0.725, -6.421], [-2.52, -7.27, -6.425], [0.001, -2.908, -6.42], [-1.264, -5.09, -6.424], [-0.004, -7.268, -6.423], [1.255, -5.09, -6.421], [-3.775, -0.73, -6.419], [-1.263, -6.542, -5.908], [-2.517, 0.001, -5.906], [1.257, -6.544, -5.907], [-0.005, -4.363, -5.909], [-2.522, -4.361, -5.908], [-3.776, -2.182, -5.904], [-2.515, -8.722, -5.904], [-1.258, -2.178, -5.907], [-0.001, -8.723, -4.365], [-1.26, -6.541, -4.368], [-2.517, -4.363, -4.367], [1.257, -6.54, -4.367], [-0.0, -4.362, -4.369], [2.518, -8.723, -4.364], [-3.78, -2.183, -4.364], [-1.259, -2.182, -4.366], [-0.002, -1.454, -3.854], [1.259, -7.994, -3.856], [-0.002, -5.814, -3.854], [-2.52, -1.456, -3.855], [-1.259, -7.994, -3.855], [-2.519, -5.816, -3.855], [-3.776, -3.637, -3.856], [-1.259, -3.636, -3.855], [0.0, -1.454, -2.313], [1.259, -7.995, -2.313], [0.0, -5.814, -2.313], [-2.518, -1.454, -2.313], [-1.259, -7.995, -2.313], [-2.518, -5.814, -2.313], [-3.777, -3.634, -2.313], [-1.259, -3.634, -2.313], [-3.777, -0.727, -1.799], [-2.518, -7.268, -1.799], [1.259, -5.088, -1.799], [-1.259, -0.727, -1.799], [0.0, -7.268, -1.799], [-1.259, -5.088, -1.799], [-2.518, -2.907, -1.799], [0.0, -2.907, -1.799], [-3.777, -0.727, -0.257], [-2.518, -7.268, -0.257], [1.259, -5.088, -0.257], [-1.259, -0.727, -0.257], [0.0, -7.268, -0.257], [-1.259, -5.088, -0.257], [-2.518, -2.907, -0.257], [0.0, -2.907, -0.257], [-2.518, 0.0, 0.257], [-1.259, -6.541, 0.257], [-2.518, -4.361, 0.257], [0.0, 0.0, 0.257], [1.259, -6.541, 0.257], [0.0, -4.361, 0.257], [-1.259, -2.18, 0.257], [-3.777, -2.18, 0.257], [-2.518, 0.0, 1.799], [-1.259, -6.541, 1.799], [-2.518, -4.361, 1.799], [0.0, 0.0, 1.799], [1.259, -6.541, 1.799], [0.0, -4.361, 1.799], [-1.259, -2.18, 1.799], [-3.777, -2.18, 1.799], [1.259, -7.995, 2.313], [0.0, -5.814, 2.313], [-1.259, -3.634, 2.313], [-1.259, -7.995, 2.313], [-2.518, -5.814, 2.313], [-3.777, -3.634, 2.313], [0.0, -1.454, 2.313], [-2.518, -1.454, 2.313], [1.261, -7.995, 3.853], [0.002, -5.814, 3.853], [-1.257, -3.638, 3.854], [-1.255, -7.994, 3.855], [-2.518, -5.815, 3.853], [-3.774, -3.634, 3.853], [0.002, -1.454, 3.853], [-2.516, -1.456, 3.855], [1.26, -5.086, 4.366], [-1.259, -5.091, 4.369], [-1.257, -0.727, 4.363], [-2.515, -2.909, 4.367], [-3.775, -0.728, 4.365], [-2.515, -7.268, 4.365], [0.002, -2.908, 4.365], [0.004, -7.267, 4.367], [1.263, -5.095, 5.907], [-1.256, -5.094, 5.911], [-1.257, -0.735, 5.904], [-2.517, -7.273, 5.907], [-3.775, -0.734, 5.907], [-2.513, -2.916, 5.909], [0.003, -2.918, 5.907], [0.001, -7.273, 5.909], [-2.516, -4.369, 6.423], [-5.035, -0.007, 6.416], [-1.254, -2.188, 6.419], [-1.258, -6.548, 6.423], [-3.774, -2.189, 6.414], [0.002, -8.728, 6.416], [0.005, -4.37, 6.422], [1.26, -6.546, 6.422], [-2.52, -8.727, 7.966], [-2.516, -4.369, 7.971], [-1.259, -2.188, 7.97], [-3.777, -2.187, 7.964], [-1.259, -6.547, 7.972], [-0.0, -8.726, 7.965], [0.001, -4.368, 7.972], [1.258, -6.549, 7.968], [0.002, -1.459, 8.451], [-2.521, -1.459, 8.453], [-2.52, -5.822, 8.46], [0.001, -5.822, 8.456], [-3.776, -3.639, 8.454], [1.257, -8.001, 8.459], [-1.261, -8.003, 8.456], [-1.258, -3.642, 8.461], [0.013, -1.464, 9.559], [-2.529, -1.457, 9.56], [-2.536, -5.829, 9.565], [-3.78, -3.641, 9.559], [0.02, -5.814, 9.562], [1.257, -7.983, 9.564], [-1.27, -8.013, 9.563], [-1.253, -3.644, 9.568], [-0.978, -6.606, 12.499], [-0.902, -1.045, 12.517], [1.448, -7.049, 12.858], [-3.262, -3.976, 13.144], [-0.55, -3.842, 14.158], [-4.028, -1.467, 14.31], [-0.166, -8.192, 14.567], [-2.688, -8.085, 14.771], [0.922, -5.975, 14.939], [-1.639, -1.746, 15.808], [-1.604, -5.865, 16.078], [-4.049, -0.328, 16.655], [-4.184, -3.624, 17.124], [0.95, -7.654, 17.538], [-2.788, -1.322, 18.546], [-0.272, -1.308, 18.524], [-1.531, -3.38, 18.804], [-2.787, -5.431, 19.066], [-0.258, -5.446, 19.071], [-1.526, -7.827, 20.005], [-3.992, -3.136, 20.498], [1.026, -6.445, 20.917], [-1.497, -0.981, 21.426], [-1.472, -5.0, 21.716]]}}, {"contact_face": "(021)", "contact_strains_percent": [1.5, -6.0], "area_angstrom2": 43.9, "formula": "C160H16La14Ni19", "electron_barrier_eV": 3.25, "hole_barrier_eV": 2.04, "interface_energy_J_per_m2": -0.19, "k_mesh": [6, 4, 1], "largest_force_eV_per_angstrom": 0.245, "relaxation_settled": true, "thickest_mixed_layer_angstrom": 0.0, "contact_atoms": 33, "contact_atoms_over_3.6_angstrom_from_the_semiconductors": 33, "structure_from_the_learned_potential": {"lattice_angstrom": [[-5.035, 0.0, 0.0], [2.518, -8.722, 0.0], [-1.314, -3.208, 39.672]], "species": ["Ni", "Ni", "Ni", "Ni", "Ni", "La", "Ni", "La", "La", "H", "H", "H", "H", "H", "H", "H", "H", "C", "C", "C", "C", "C", "C", "C", "C", "C", "C", "C", "C", "C", "C", "C", "C", "C", "C", "C", "C", "C", "C", "C", "C", "C", "C", "C", "C", "C", "C", "C", "C", "C", "C", "C", "C", "C", "C", "C", "C", "C", "C", "C", "C", "C", "C", "C", "C", "C", "C", "C", "C", "C", "C", "C", "C", "C", "C", "C", "C", "C", "C", "C", "C", "C", "C", "C", "C", "C", "C", "C", "C", "C", "C", "C", "C", "C", "C", "C", "C", "C", "C", "C", "C", "C", "C", "C", "C", "C", "C", "C", "C", "C", "C", "C", "C", "C", "C", "C", "C", "C", "C", "C", "C", "C", "C", "C", "C", "C", "C", "C", "C", "C", "C", "C", "C", "C", "C", "C", "C", "C", "C", "C", "C", "C", "C", "C", "C", "C", "C", "C", "C", "C", "C", "C", "C", "C", "C", "C", "C", "C", "C", "C", "C", "C", "C", "C", "C", "C", "C", "C", "C", "C", "C", "C", "C", "C", "C", "C", "C", "H", "H", "H", "H", "H", "H", "H", "H", "La", "La", "La", "Ni", "Ni", "Ni", "Ni", "Ni", "Ni", "La", "La", "Ni", "La", "La", "Ni", "Ni", "Ni", "Ni", "Ni", "La", "La", "Ni", "La", "La"], "cartesian_positions_angstrom": [[-2.698, -0.228, -16.951], [-1.226, -2.272, -16.808], [0.04, -4.373, -16.766], [0.661, -6.737, -16.684], [-1.701, -7.042, -16.302], [-3.651, -2.346, -15.489], [1.651, -5.311, -15.096], [1.431, -8.223, -14.715], [-1.004, -5.14, -14.324], [-2.524, -4.356, -11.613], [1.258, -6.532, -11.618], [0.017, -4.345, -11.607], [-1.261, -2.182, -11.607], [-2.522, -0.001, -11.604], [-0.001, -0.006, -11.612], [-1.266, -6.544, -11.601], [-3.768, -2.181, -11.601], [-2.515, -4.36, -10.505], [1.256, -6.542, -10.509], [-1.258, -2.175, -10.503], [-2.52, -0.001, -10.498], [0.002, -4.357, -10.497], [-0.004, -0.001, -10.504], [-3.776, -2.179, -10.499], [-1.262, -6.54, -10.491], [-3.772, -3.633, -10.018], [-1.262, -7.997, -10.018], [-2.525, -5.814, -10.021], [0.002, -5.813, -10.021], [-1.259, -3.629, -10.024], [1.256, -7.993, -10.02], [0.002, -1.452, -10.018], [-2.518, -1.454, -10.018], [-3.773, -3.636, -8.47], [-1.26, -7.99, -8.472], [0.0, -1.449, -8.475], [-2.518, -5.816, -8.474], [-2.52, -1.451, -8.474], [-1.258, -3.636, -8.474], [-0.004, -5.813, -8.473], [1.256, -7.996, -8.474], [-2.514, -2.905, -7.962], [0.0, -2.905, -7.961], [-2.522, -7.27, -7.961], [0.0, -7.266, -7.96], [-1.26, -0.726, -7.957], [-1.262, -5.089, -7.963], [1.257, -5.093, -7.96], [-3.778, -0.721, -7.96], [-2.52, -2.905, -6.418], [-1.258, -0.73, -6.417], [-1.26, -5.092, -6.423], [-2.521, -7.273, -6.42], [0.002, -2.906, -6.415], [1.256, -5.088, -6.419], [0.0, -7.27, -6.416], [-3.778, -0.727, -6.419], [-0.004, -4.363, -5.908], [2.517, -8.725, -5.903], [-2.518, -4.364, -5.91], [-0.0, -8.727, -5.906], [-3.777, -2.177, -5.905], [1.26, -6.539, -5.909], [-1.263, -6.545, -5.908], [-1.259, -2.182, -5.906], [0.002, -8.723, -4.367], [-3.776, -2.182, -4.366], [-2.516, -8.725, -4.365], [-2.515, -4.358, -4.368], [0.002, -4.359, -4.367], [1.257, -6.539, -4.37], [-1.263, -6.541, -4.369], [-1.259, -2.18, -4.369], [-0.001, -1.455, -3.852], [1.261, -7.994, -3.856], [-0.004, -5.814, -3.857], [-2.516, -1.453, -3.852], [-1.258, -7.995, -3.856], [-2.52, -5.812, -3.854], [-3.775, -3.636, -3.853], [-1.255, -3.633, -3.856], [0.0, -1.454, -2.313], [1.259, -7.995, -2.313], [0.0, -5.814, -2.313], [-2.518, -1.454, -2.313], [-1.259, -7.995, -2.313], [-2.518, -5.814, -2.313], [-3.777, -3.634, -2.313], [-1.259, -3.634, -2.313], [-3.777, -0.727, -1.799], [-2.518, -7.268, -1.799], [1.259, -5.088, -1.799], [-1.259, -0.727, -1.799], [0.0, -7.268, -1.799], [-1.259, -5.088, -1.799], [-2.518, -2.907, -1.799], [0.0, -2.907, -1.799], [-3.777, -0.727, -0.257], [-2.518, -7.268, -0.257], [1.259, -5.088, -0.257], [-1.259, -0.727, -0.257], [0.0, -7.268, -0.257], [-1.259, -5.088, -0.257], [-2.518, -2.907, -0.257], [0.0, -2.907, -0.257], [-2.518, 0.0, 0.257], [-1.259, -6.541, 0.257], [-2.518, -4.361, 0.257], [0.0, 0.0, 0.257], [1.259, -6.541, 0.257], [0.0, -4.361, 0.257], [-1.259, -2.18, 0.257], [-3.777, -2.18, 0.257], [-2.518, 0.0, 1.799], [-1.259, -6.541, 1.799], [-2.518, -4.361, 1.799], [0.0, 0.0, 1.799], [1.259, -6.541, 1.799], [0.0, -4.361, 1.799], [-1.259, -2.18, 1.799], [-3.777, -2.18, 1.799], [1.259, -7.995, 2.313], [0.0, -5.814, 2.313], [-1.259, -3.634, 2.313], [-1.259, -7.995, 2.313], [-2.518, -5.814, 2.313], [-3.777, -3.634, 2.313], [0.0, -1.454, 2.313], [-2.518, -1.454, 2.313], [1.265, -7.991, 3.856], [-0.0, -5.812, 3.855], [-1.258, -3.634, 3.857], [-1.254, -7.994, 3.851], [-2.515, -5.812, 3.856], [-3.776, -3.637, 3.855], [0.002, -1.454, 3.854], [-2.516, -1.454, 3.852], [-2.519, -2.907, 4.364], [-2.509, -7.266, 4.367], [-1.258, -5.088, 4.367], [1.26, -5.092, 4.365], [0.003, -7.266, 4.366], [0.002, -2.908, 4.366], [-1.258, -0.724, 4.369], [-3.773, -0.723, 4.368], [-2.52, -2.91, 5.906], [-2.522, -7.272, 5.908], [-0.001, -2.911, 5.907], [-0.001, -7.272, 5.907], [-1.261, -5.094, 5.908], [1.256, -5.095, 5.905], [-1.263, -0.735, 5.911], [-3.778, -0.73, 5.908], [0.0, -4.366, 6.42], [-0.002, -8.725, 6.422], [-2.52, -8.727, 6.42], [-1.261, -6.549, 6.423], [-3.778, -2.182, 6.425], [-1.26, -2.188, 6.426], [-2.522, -4.365, 6.418], [1.256, -6.547, 6.419], [0.0, -8.727, 7.974], [0.005, -4.361, 7.969], [-3.775, -2.18, 7.972], [-5.035, -0.002, 7.971], [-1.26, -2.186, 7.972], [-1.259, -6.54, 7.973], [-2.518, -4.363, 7.967], [1.264, -6.539, 7.968], [-1.258, -3.64, 8.443], [1.259, -7.994, 8.448], [-2.515, -1.458, 8.452], [-3.774, -3.634, 8.45], [-1.258, -7.994, 8.444], [-0.001, -1.456, 8.443], [-2.517, -5.813, 8.451], [0.003, -5.815, 8.443], [-1.254, -3.64, 9.551], [1.254, -7.993, 9.557], [-3.778, -3.636, 9.552], [-2.499, -1.471, 9.562], [-1.256, -7.967, 9.552], [-0.008, -1.466, 9.553], [-2.53, -5.812, 9.556], [-0.007, -5.814, 9.547], [-3.786, -0.612, 12.114], [-1.245, -3.375, 12.871], [1.274, -6.542, 12.972], [-0.086, -0.474, 14.192], [-2.553, -0.456, 14.21], [-3.848, -2.779, 14.348], [-1.327, -7.026, 14.528], [-0.08, -4.904, 14.783], [-2.612, -4.912, 14.793], [-1.386, -2.491, 15.951], [1.123, -7.185, 16.209], [1.144, -3.964, 16.699], [-3.9, -0.646, 16.995], [-1.388, -5.321, 17.587], [-2.644, -2.911, 18.546], [-0.119, -2.908, 18.53], [-1.378, -0.837, 18.686], [-0.123, -7.526, 18.988], [-2.636, -7.522, 18.966], [1.1, -5.127, 20.031], [-3.898, -1.092, 20.34], [-1.39, -6.44, 20.791], [-1.401, -3.332, 21.399], [1.233, -7.971, 21.739]]}, "structure_relaxed_in_r2scan": {"lattice_angstrom": [[-5.035, 0.0, 0.0], [2.518, -8.722, 0.0], [-1.417, -3.17, 40.117]], "species": ["Ni", "Ni", "Ni", "Ni", "Ni", "La", "Ni", "La", "La", "H", "H", "H", "H", "H", "H", "H", "H", "C", "C", "C", "C", "C", "C", "C", "C", "C", "C", "C", "C", "C", "C", "C", "C", "C", "C", "C", "C", "C", "C", "C", "C", "C", "C", "C", "C", "C", "C", "C", "C", "C", "C", "C", "C", "C", "C", "C", "C", "C", "C", "C", "C", "C", "C", "C", "C", "C", "C", "C", "C", "C", "C", "C", "C", "C", "C", "C", "C", "C", "C", "C", "C", "C", "C", "C", "C", "C", "C", "C", "C", "C", "C", "C", "C", "C", "C", "C", "C", "C", "C", "C", "C", "C", "C", "C", "C", "C", "C", "C", "C", "C", "C", "C", "C", "C", "C", "C", "C", "C", "C", "C", "C", "C", "C", "C", "C", "C", "C", "C", "C", "C", "C", "C", "C", "C", "C", "C", "C", "C", "C", "C", "C", "C", "C", "C", "C", "C", "C", "C", "C", "C", "C", "C", "C", "C", "C", "C", "C", "C", "C", "C", "C", "C", "C", "C", "C", "C", "C", "C", "C", "C", "C", "C", "C", "C", "C", "C", "C", "H", "H", "H", "H", "H", "H", "H", "H", "La", "La", "La", "Ni", "Ni", "Ni", "Ni", "Ni", "Ni", "La", "La", "Ni", "La", "La", "Ni", "Ni", "Ni", "Ni", "Ni", "La", "La", "Ni", "La", "La"], "cartesian_positions_angstrom": [[-2.597, -0.295, -17.18], [-1.197, -2.318, -16.996], [0.155, -4.334, -16.91], [0.55, -6.746, -16.849], [-1.703, -7.224, -16.174], [-3.717, -2.235, -15.644], [1.652, -5.399, -15.265], [1.211, -8.19, -14.762], [-1.041, -4.984, -14.478], [-2.53, -4.356, -11.622], [1.264, -6.528, -11.621], [0.014, -4.355, -11.619], [-1.259, -2.181, -11.619], [-2.522, 0.0, -11.611], [0.008, -0.0, -11.612], [-1.26, -6.546, -11.618], [-3.776, -2.184, -11.617], [-2.517, -4.36, -10.516], [1.261, -6.536, -10.515], [-1.258, -2.181, -10.514], [-2.515, 0.001, -10.505], [0.001, -4.36, -10.512], [0.002, 0.001, -10.506], [-3.776, -2.182, -10.513], [-1.257, -6.535, -10.51], [-3.775, -3.635, -10.025], [-1.257, -7.99, -10.026], [-2.517, -5.81, -10.022], [0.003, -5.812, -10.024], [-1.259, -3.635, -10.029], [1.261, -7.988, -10.027], [0.0, -1.454, -10.025], [-2.518, -1.455, -10.026], [-3.778, -3.633, -8.476], [-1.26, -7.995, -8.476], [0.0, -1.451, -8.476], [-2.518, -5.816, -8.474], [-2.516, -1.451, -8.477], [-1.259, -3.632, -8.479], [-0.001, -5.815, -8.475], [1.258, -7.995, -8.478], [-2.518, -2.906, -7.966], [-0.001, -2.905, -7.964], [-2.519, -7.27, -7.963], [0.0, -7.269, -7.964], [-1.258, -0.725, -7.961], [-1.259, -5.086, -7.967], [1.258, -5.087, -7.965], [-3.776, -0.726, -7.962], [-2.519, -2.91, -6.424], [-1.26, -0.73, -6.419], [-1.259, -5.088, -6.425], [-2.52, -7.268, -6.421], [-0.0, -2.911, -6.423], [1.258, -5.089, -6.424], [-0.001, -7.267, -6.423], [-3.778, -0.73, -6.42], [-0.001, -4.363, -5.909], [2.517, -8.722, -5.911], [-2.519, -4.363, -5.91], [-0.001, -8.721, -5.911], [-3.777, -2.184, -5.91], [1.257, -6.541, -5.907], [-1.261, -6.541, -5.909], [-1.26, -2.185, -5.909], [-0.004, -8.722, -4.37], [-3.776, -2.182, -4.368], [-2.521, -8.722, -4.369], [-2.515, -4.361, -4.369], [0.003, -4.361, -4.368], [1.26, -6.542, -4.365], [-1.258, -6.542, -4.368], [-1.259, -2.182, -4.367], [0.0, -1.454, -3.855], [1.256, -7.997, -3.854], [0.0, -5.814, -3.854], [-2.518, -1.453, -3.855], [-1.262, -7.996, -3.855], [-2.516, -5.814, -3.854], [-3.774, -3.636, -3.854], [-1.256, -3.636, -3.854], [0.0, -1.454, -2.313], [1.259, -7.995, -2.313], [0.0, -5.814, -2.313], [-2.518, -1.454, -2.313], [-1.259, -7.995, -2.313], [-2.518, -5.814, -2.313], [-3.777, -3.634, -2.313], [-1.259, -3.634, -2.313], [-3.777, -0.727, -1.799], [-2.518, -7.268, -1.799], [1.259, -5.088, -1.799], [-1.259, -0.727, -1.799], [0.0, -7.268, -1.799], [-1.259, -5.088, -1.799], [-2.518, -2.907, -1.799], [0.0, -2.907, -1.799], [-3.777, -0.727, -0.257], [-2.518, -7.268, -0.257], [1.259, -5.088, -0.257], [-1.259, -0.727, -0.257], [0.0, -7.268, -0.257], [-1.259, -5.088, -0.257], [-2.518, -2.907, -0.257], [0.0, -2.907, -0.257], [-2.518, 0.0, 0.257], [-1.259, -6.541, 0.257], [-2.518, -4.361, 0.257], [0.0, 0.0, 0.257], [1.259, -6.541, 0.257], [0.0, -4.361, 0.257], [-1.259, -2.18, 0.257], [-3.777, -2.18, 0.257], [-2.518, 0.0, 1.799], [-1.259, -6.541, 1.799], [-2.518, -4.361, 1.799], [0.0, 0.0, 1.799], [1.259, -6.541, 1.799], [0.0, -4.361, 1.799], [-1.259, -2.18, 1.799], [-3.777, -2.18, 1.799], [1.259, -7.995, 2.313], [0.0, -5.814, 2.313], [-1.259, -3.634, 2.313], [-1.259, -7.995, 2.313], [-2.518, -5.814, 2.313], [-3.777, -3.634, 2.313], [0.0, -1.454, 2.313], [-2.518, -1.454, 2.313], [1.261, -7.999, 3.852], [-0.001, -5.816, 3.855], [-1.26, -3.638, 3.852], [-1.257, -7.995, 3.855], [-2.52, -5.817, 3.855], [-3.779, -3.63, 3.855], [0.002, -1.457, 3.852], [-2.517, -1.453, 3.854], [-2.516, -2.907, 4.364], [-2.518, -7.271, 4.367], [-1.261, -5.09, 4.37], [1.258, -5.084, 4.368], [0.004, -7.27, 4.366], [-0.006, -2.908, 4.369], [-1.256, -0.731, 4.363], [-3.777, -0.728, 4.363], [-2.52, -2.908, 5.905], [-2.519, -7.268, 5.908], [-0.0, -2.908, 5.909], [-0.0, -7.271, 5.908], [-1.259, -5.088, 5.912], [1.256, -5.085, 5.911], [-1.259, -0.729, 5.904], [-3.776, -0.73, 5.905], [-0.003, -4.36, 6.422], [0.0, -8.725, 6.419], [-2.518, -8.723, 6.417], [-1.259, -6.543, 6.42], [-3.777, -2.182, 6.42], [-1.261, -2.183, 6.418], [-2.518, -4.36, 6.418], [1.257, -6.541, 6.42], [-0.001, -8.716, 7.967], [-0.001, -4.36, 7.97], [-3.775, -2.178, 7.968], [-5.032, 0.004, 7.967], [-1.256, -2.179, 7.967], [-1.259, -6.535, 7.968], [-2.518, -4.362, 7.966], [1.254, -6.537, 7.969], [-1.26, -3.633, 8.449], [1.26, -7.993, 8.453], [-2.515, -1.449, 8.446], [-3.776, -3.634, 8.454], [-1.258, -7.988, 8.45], [0.001, -1.449, 8.449], [-2.52, -5.814, 8.455], [-0.002, -5.811, 8.462], [-1.259, -3.635, 9.556], [1.262, -7.998, 9.559], [-3.777, -3.629, 9.558], [-2.506, -1.453, 9.555], [-1.259, -7.973, 9.558], [-0.008, -1.452, 9.558], [-2.523, -5.816, 9.559], [-0.002, -5.815, 9.567], [-3.788, -0.62, 12.324], [-1.238, -3.345, 13.017], [1.271, -6.591, 13.17], [-0.034, -0.466, 14.438], [-2.55, -0.437, 14.435], [-3.83, -2.79, 14.51], [-1.319, -7.001, 14.764], [-0.056, -4.906, 14.945], [-2.604, -4.9, 14.953], [-1.334, -2.502, 16.079], [1.153, -7.185, 16.392], [1.161, -3.939, 16.872], [-3.853, -0.653, 17.209], [-1.406, -5.301, 17.791], [-2.635, -2.95, 18.739], [-0.1, -2.942, 18.72], [-1.361, -0.877, 18.956], [-0.132, -7.534, 19.26], [-2.65, -7.529, 19.221], [1.061, -5.176, 20.274], [-3.878, -1.066, 20.552], [-1.438, -6.456, 21.065], [-1.415, -3.298, 21.759], [1.228, -8.014, 22.112]]}}], "notes_on_the_results": {"notes": ["the search could add or remove atoms at the chemical potentials given, as if from a reservoir, and the interface energy includes what that gained; had the two crystals been their only source, with pure elements left over, the same cells would give −0.11 J/m², or less if those elements reacted in turn"]}, "run_times": ["structure search with the learned potential PET-MAD, 2 runs (193 to 209 atoms): 1,444 to 1,752 s each on 16 vCPUs (AMD EPYC).", "r²SCAN relaxation in our DFT code, 2 runs (193 to 209 atoms): 652 to 779 s each on 16 vCPUs (AMD EPYC).", "r²SCAN single point in our DFT code, 2 runs (193 to 209 atoms): 566 to 919 s each on 16 vCPUs (AMD EPYC)."]}